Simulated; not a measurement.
{"formula": "Cu2GaAlO4", "space_group": "P-3m1", "property": "refractive index and optical absorption", "method": {"name": "r²SCAN by independent particles, moved to HSE06's gap, without excitons, local fields, phonons or spin–orbit coupling", "program": "dft", "known_error": "In our tests on 54 crystals with direct gaps over 1.2 eV, it missed the refractive index measured below the gap by 3% on average, while Abbe numbers were about a quarter too high, and absorption near the edge was often only half the measured."}, "notes": ["The onsets share the error of HSE06's gap. In our tests on 80 compounds of Cu or Ag, HSE06 missed the measured gap by 0.35 eV on average, and was usually too narrow.", "The remaining notes are on the crystal's structure and ground state.", "r²SCAN binds monovalent Cu in oxides too weakly against divalent Cu and the metal, by about 0.1 eV for each Cu atom in our test against measurement. So it makes Cu₂O unstable against CuO and Cu, though the real one is stable.", "r²SCAN puts Cu's and Ag's filled d levels too high, so such a compound's gap is typically 0.8 to 1.5 eV too narrow, and can close."], "caution": "Some of these results are doubtful; see the notes after them.", "values": {"refractive_index_at_long_wavelengths": 2.15, "electronic_permittivity": 4.63, "refractive_index_at_589_nm": 2.24, "refractive_index_at_589_nm_by_polarisation": {"across c": 2.35, "along c": 2.02}, "birefringence_at_long_wavelengths": 0.253, "birefringence_at_589_nm": 0.325, "abbe_number": 17, "onset_of_direct_absorption_at_1_per_μm_eV": 4.01, "onset_above_band_gap_eV": 1.12, "onset_of_direct_absorption_at_10_per_μm_eV": 4.13, "direct_absorption_at_589_nm_per_μm": 0, "efficiency_of_an_ideal_solar_cell_0.5_μm_thick_by_direct_absorption_percent": 0.0}, "structure": {"cell": {"a": 2.905, "c": 11.375}, "sites": [["Cu", "2d", "1/3", "2/3", 0.2534], ["Ga", "1a", 0, 0, 0], ["Al", "1b", 0, 0, 0.5], ["O", "2d", "1/3", "2/3", 0.0905], ["O", "2d", "1/3", "2/3", 0.4167]], "relaxed_in": "r²SCAN", "starting_structure": "a calculated one from the Open Quantum Materials Database"}, "ground_state": {"method": "r²SCAN", "program": "dft", "energy_above_hull_meV_per_atom": 9, "magnetic_order": "none"}, "notes_on_the_results": {"notes": ["Every transition is moved up by 1.25 eV, which makes the least direct gap 3.90 eV, as in HSE06. The band gap in HSE06 is 2.89 eV, and without phonons nothing is absorbed between the two.", "The transition across r²SCAN's least direct gap, at Γ, is weak: its Kane energy 2|p|²/m is 0.06 eV, as a mean over polarisations (0.08 across c and 0.00 along c). That is summed over the 2 transitions within about 0.03 eV of the lowest. The first transition at that point whose mean Kane energy is 1 eV or more lies 2.08 eV higher.", "Some polarisation reaches 1 per μm at 4.01 eV, and at 4.14 eV all of them do, a spread of 0.13 eV. By axis, it is first reached at 4.01 eV across c and 4.14 eV along c.", "Up to 11 eV, the mean ε₂, smoothed, has peaks of 8.1 at 5.5 eV and 2.7 at 8.3 eV.", "Sunlight (AM1.5G) offers 2.5 mA/cm² above the band gap of 2.89 eV, of which a film 500 nm thick on a mirror, with no reflection at its front, absorbs 0.0. With only the radiative loss of a perfect absorber with that gap, a film's efficiency would be 0.0%. That counts only direct absorption. With so indirect a gap a real film also absorbs with a phonon's help, as silicon does, and could be far more efficient."]}, "run_times": {"this_property": ["HSE06 single point with band energies (8 atoms, 128 k-points, bands at 3 k-points): 21 s on 16 vCPUs (Intel Xeon).", "r²SCAN single point with independent-particle optics, 2 runs (8 atoms, 225 k-points): 6 s (1 k-point for the optics, 13 empty bands) and 3.0 min (21 empty bands) on 4 vCPUs.", "Together these used 18 vCPU-minutes."]}}